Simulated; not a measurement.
{"formula": "Fe5Ga3", "space_group": "Cmmm", "property": "Bader charges", "method": {"name": "r²SCAN, with Bader's analysis of the density", "program": "our DFT code", "known_error": "In our tests on over 100 crystals, our DFT code's and VASP's mean charges of an element differed by 0.01 e in the median, and by about 0.3 e at most, in perchlorates, where our DFT code's match a calculation with all the electrons."}, "notes": ["A Bader charge is not an oxidation state: in a salt it's usually smaller, and in an alloy it also counts how the atoms share the space.", "Our own script averages the atoms' charges, and gives any maximum of the density on a bond between two like atoms of a non-metal or metalloid to those atoms.", "Electrons between the atoms, as in an electride, count as an atom's unless the density has a maximum there.", "The remaining notes are on the crystal's structure and ground state.", "r²SCAN puts the magnetic metals Cr, Fe and Co too low in energy beside many of their compounds, so one that has been made can seem unstable, most of all where that element is among its competing phases.", "r²SCAN can give a metal moments that are too large, or that the real one lacks, and can choose the wrong order."], "structure": {"cell": {"a": 7.571, "b": 7.738, "c": 3.471}, "sites": [["Fe", "2a", 0, 0, 0], ["Fe", "4e", 0.25, 0.25, 0], ["Fe", "4h", 0.2499, 0, 0.5], ["Ga", "2b", 0.5, 0, 0], ["Ga", "4j", 0, 0.2368, 0.5]], "relaxed_in": "r²SCAN", "starting_structure": "a calculated one from the Alexandria database"}, "values": {"mean_charges_e": {"Fe": 0.08, "Ga": -0.14}, "mean_basin_volumes_Å3": {"Fe": 12.1, "Ga": 13.8}}, "ground_state": {"method": "r²SCAN", "program": "our DFT code", "energy_above_hull_meV_per_atom": 27, "magnetic_order": "ferromagnetic"}, "run_times": {"this_property": ["Our DFT code, r²SCAN single point with Bader charges (8 atoms, 900 k-points, spin-polarised): 28 s on 16 vCPUs (AMD EPYC)."]}}